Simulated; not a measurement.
{"formula": "Hf2Ni2Sn", "space_group": "Cmmm", "property": "plasma frequency and Fermi velocity", "method": {"name": "r²SCAN", "program": "The DFT code and BoltzTraP2 26.3.1", "known_error": "In our tests on 28 metals, its plasma frequencies missed the measured ones by 13% in the median and were mostly too high, most of all in the magnets Fe and FeSn, at 1.7 and 2.6 times the measured."}, "notes": ["BoltzTraP2 interpolated the bands from 399 irreducible k-points. The sums over the Fermi surface are at 300 K, without spin–orbit coupling. The plasma frequency is Drude's, unscreened. All electrons are taken to have one mean free path λ, which isn't calculated. Correlations that make electrons heavier are left out."], "structure": {"cell": {"a": 4.008, "b": 13.063, "c": 3.281}, "sites": [["Hf", "4i", 0, 0.144, 0], ["Ni", "4j", 0, 0.304, 0.5], ["Sn", "2c", 0.5, 0, 0.5]], "relaxed_in": "r²SCAN", "starting_structure": "a calculated one from the Alexandria database"}, "values": {"plasma_frequency_eV": 4.51, "rms_fermi_velocity_1e5_m_per_s": 5.26, "resistivity_times_mean_free_path_1e-16_ohm_m2": 13.3, "lowest_plasma_frequency_eV": 2.62, "highest_plasma_frequency_eV": 6.14, "resistivity_times_mean_free_path_along_best_axis_1e-16_ohm_m2": 7.67, "resistivity_times_mean_free_path_along_worst_axis_1e-16_ohm_m2": 33.2}, "ground_state": {"method": "r²SCAN", "program": "dft", "energy_above_hull_meV_per_atom": 75, "magnetic_order": "none"}, "notes_on_the_results": {"notes": ["The plasma frequency is 6.14 eV along c, 4.07 along a and 2.62 along b, with a root mean square of 4.51. On their own k-mesh, these sums have 0.48 states per eV and atom at the Fermi level.", "The resistivity times λ is 7.67 × 10⁻¹⁶ Ω m² along c, 15.4 along a and 33.2 along b, with a harmonic mean of 13.3.", "The remaining notes are on the crystal's structure and ground state.", "Another structure of this formula, one from the Materials Project in space group P4_2/mnm, lies 45 meV per atom below the crystal."]}, "run_times": {"this_property": ["r²SCAN single point with band energies, 3 runs (5 atoms, 480 k-points): from 27 s (bands at 399 k-points) to 62 s (bands at 152 k-points) on 4 vCPUs (Intel Xeon), summing to 2.0 min.", "BoltzTraP2, band interpolation and Boltzmann transport, 2 runs (5 atoms, 5 bands): 11 s (399 irreducible k-points) and 12 s (152 irreducible k-points) on 4 vCPUs (AMD EPYC).", "Together these used 9.7 vCPU-minutes."]}}